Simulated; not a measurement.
{"formula": "Pd5Au4In", "space_group": "P4/mmm", "property": "optical response and colour of a metal", "method": {"name": "r²SCAN", "program": "dft", "known_error": "In our tests on 21 metals, its reflectance near 633 nm missed the measured one by 4 percentage points in the median, but by 19 to 28 in copper, TiN and AuAl₂, and in an earlier test by 38 in VN."}, "notes": ["The spectrum is that of independent particles, without local fields or spin–orbit coupling. The free electrons' damping isn't calculated, but taken as 0.1 eV. The transitions between bands are smeared by 0.1 eV, and their lifetimes, which would smooth peaks and dips, are left out.", "A reflectance is a flat surface's at normal incidence, and the colour is that of its mirror reflection in daylight. They and ε are means over polarisations. The film is free-standing and has that mean ε, and the sunlight is AM1.5G. The sphere is far smaller than the wavelength, and a value for a range is a mean over photon energy.", "r²SCAN puts the filled d bands of Au too high, so any transitions from them begin too low, in a true metal by some tenths of an eV.", "The lowest plasmon is taken as the first energy at which ε₁ rises through zero with an ε₂ under 2, or under 5 if that zero is sharp."], "values": {"unscreened_plasma_energy_of_free_electrons_eV": 5.16, "least_unscreened_plasma_energy_over_polarisations_eV": 4.8, "polarisation_of_plasmon_and_onset": "across c", "lowest_plasmon_eV": null, "interband_onset_eV": null, "reflectance_percent": {"450 nm": 54, "550 nm": 60, "633 nm": 65, "650 nm": 65}, "permittivity_at_633_nm": {"ε1": -9.9, "ε2": 16}, "interband_ε2": {"0.5 eV": 52, "0.75 eV": 38, "1 eV": 39, "1.25 eV": 36, "1.5 eV": 27, "2 eV": 15, "3 eV": 8.8, "5 eV": 4.8}, "plasmonic_quality_−ε1/ε2_at_633_nm": 0.61, "colour_CIELAB": {"L*": 82, "a*": 1, "b*": 6, "C*": 7}, "sunlight_absorbed_by_an_opaque_piece_percent": 34, "daylight_through_a_10_nm_film_percent": 30, "width_of_hyperbolic_range_eV": 0.0, "absorption_of_a_small_sphere_in_water_um2_per_um3": {"400 to 700 nm": 22, "700 to 1350 nm": 4.2}, "mean_interband_ε2_from_800_to_2500_nm": 37}, "structure": {"cell": {"a": 3.287, "c": 15.238}, "sites": [["Pd", "1a", 0, 0, 0], ["Pd", "2g", 0, 0, 0.1997], ["Pd", "2g", 0, 0, 0.402], ["Au", "2h", 0.5, 0.5, 0.0993], ["Au", "2h", 0.5, 0.5, 0.2976], ["In", "1d", 0.5, 0.5, 0.5]], "relaxed_in": "r²SCAN", "starting_structure": "a calculated one from the Alexandria database"}, "ground_state": {"method": "r²SCAN", "program": "dft", "energy_above_hull_meV_per_atom": 36, "magnetic_order": "none"}, "notes_on_the_results": {"notes": ["The free electrons' plasma energy is 5.16 eV (5.3 across c and 4.8 along c). The plasmon is given for light polarised across c, where the crystal conducts best. That polarisation's ε₁ first rises through zero at 4.75 eV, but with an ε₂ of 5.1 that is too damped to count as a plasmon. That polarisation has no plasmon up to 24 eV.", "For light polarised across c, the ε₂ of the transitions between bands is already over 1 at 0.3 eV, the lowest energy that is looked at, so no onset is given.", "The absorption of a small sphere of it in water has no strong, clear peak between 0.5 and 5 eV, but rises to 70 μm² per μm³ by 5 eV. The sphere's plasmon needs ε₁ near −3.5 and a small ε₂.", "From 4.76 eV to 5.03 eV, ε₁ is negative for one polarisation and positive for another, and that is the widest of several such stretches. But to count as hyperbolic it has to be larger in size than ε₂ in both, and no such range is 0.05 eV wide. Within that stretch it comes nearest at 4.92 eV, where ε is 0.24 + 4.9i across c and −0.24 + 5.1i along c."]}, "run_times": {"this_property": ["r²SCAN single point with independent-particle optics (10 atoms, 507 k-points, 167 bands, k·p interpolation between the k-points): 2.4 min on 4 vCPUs (AMD EPYC)."]}}